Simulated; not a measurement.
{"title": "Hydrogen abstraction by a radical, on α-cristobalite SiO₂(101) with 4.9 single silanols per nm²: first VO(OiPr)₃ binds at O–H and loses OiPr as iPrOH; and in this step the radical H takes a hydrogen from the grafted group's OiPr", "sort": "hydrogen abstraction by a radical", "process": "Steps of this sort occur in a plasma's half-cycle of atomic layer deposition. These molecules and this surface are one of many combinations that were calculated for comparison, and need not be a working process.", "equation": "O–VO(OiPr)₂* + H → O–VO(OiPr)(OCMe₂)* + H₂", "notation": "A star marks what is bound to the surface. The atoms before a grafted atom count the surface's hydrogens that its ligands have taken, and it may be bonded to more. OiPr is isopropoxo.", "surface": "α-cristobalite SiO₂(101) with 4.9 single silanols per nm², carrying the product of O–H* + VO(OiPr)₃ → O–VO(OiPr)₂* + iPrOH. Its V atom is bonded to one O of the face's own", "molecules": ["VO(OiPr)₃, triisopropoxooxovanadium", "H, hydrogen atom"], "series": [{"series": "on α-cristobalite SiO₂(101) with 4.9 single silanols per nm²: first VO(OiPr)₃ binds at O–H and loses OiPr as iPrOH; and in this step the radical R takes a hydrogen from the grafted group's OiPr", "what_changes": "the radical R", "here": "H"}], "method": {"slab": "The slab was cut from the bulk crystal, with two sheets of tetrahedra. Its lowest layers are held at the bulk's places, and their cut bonds are capped with H. Its top was annealed with the learned potential PET-MAD-S 1.6, and r²SCAN+rVV10 then chose among several forms. The cell has r²SCAN+rVV10's own lattice constants. For this record DFT relaxed all but the 40 held atoms of the slab's 135 (VSi₃₂C₆H₂₉O₆₇), in a periodic cell of 12.86 by 12.86 Å at 99° (1.63 nm²) that is 25 Å high.", "dft": "Plane-wave PAW DFT in our DFT code, with a cutoff of 540 eV (around which the plane waves fade out), the Γ point alone, Gaussian smearing of 0.01 eV and a dipole correction. Each gas is one molecule in a box, at the same cutoff. Structures were converged on r²SCAN+rVV10's own forces, to 0.03 eV/Å unless a doubt says otherwise, by our optimiser, in which a learned potential only chooses the next point. Each energy is then a single point with a search for lower electronic states, magnetic ones included. The values in HSE06-D3(BJ), rev-vdW-DF2, RPBE and ωB97M-V are such single points on r²SCAN+rVV10's structures, and not those methods' own minima or saddles. RPBE has no dispersion term, so can put a state that dispersion binds, as it does a large adsorbed molecule, far too high.", "search": "The radical was set down by rule at the 2 most open sites, and the path was sought in DFT from there, with no wider search. Each saddle has a negative curvature in DFT, and was followed down on both sides. Another path, or another reaction altogether, may exist.", "zero_point_terms": "They are harmonic, from the vibrations of 12 atoms at and around the reacting bonds, with all the others held. Each is for r²SCAN+rVV10's own states, and needn't suit a method whose value is between others.", "warnings": "The optimiser's points go through the program's interface for dynamics, which can warn of a trajectory's energy whenever the search jumps to an unrelated structure. A real change of electronic state at a given structure shows against its single point, and is then listed as a doubt."}, "known_errors": ["This sort of step hasn't been checked against measurements. Where 17 of our saddles' energies from the gas were set against experiments, mostly for small molecules on silicon and metals, r²SCAN+rVV10 was off by 0.38 eV on average (70% of their mean size), and too low in 16. On the same structures the error was 0.30 eV (55%) in rev-vdW-DF2, 0.28 eV (51%) in RPBE.", "On our structures, mostly of non-metals, VASP's single points repeated 133 of r²SCAN+rVV10's barriers to 0.008 eV on average (1% of their mean size), and 159 reaction energies to 0.012 eV (1%). A finer k-mesh moved such values by under 0.01 eV on average (under 1%), and by 0.17 eV at most.", "Energies are electronic ones, extrapolated to no smearing, with no zero-point, thermal or entropy terms and no spin–orbit coupling. They hold for this slab and coverage, and the slab's size wasn't varied for this case."], "reacting_bonds": {"site_and_mechanism": "from a CH bonded to two C and one O", "bonds_to_form": ["H136–H121"], "bonds_to_break": ["C115–H121"]}, "outcome": "One saddle was found on the path. The path's largest rise is from the path's end to the products apart.", "values": [{"quantity": "barrier", "definition": "The energy of the saddle less that of the path's start. That minimum lies above the reactants apart in HSE06-D3(BJ) and ωB97M-V, so there the rise from the gas is larger.", "eV": {"r²SCAN+rVV10": 0.01, "HSE06-D3(BJ)": 0.06, "rev-vdW-DF2": -0.03, "RPBE": -0.01, "ωB97M-V": 0.12}, "agreement": "The slab's 4 methods with dispersion lie on both sides of zero, and span 0.15 eV.", "zero_point_term_to_add_eV": {"r²SCAN+rVV10": -0.06}}, {"quantity": "saddle's energy from the gas", "definition": "The energy of the saddle less that of the reactants apart. It's negative where the saddle lies below the gas's level.", "eV": {"r²SCAN+rVV10": -0.04, "HSE06-D3(BJ)": 0.12, "rev-vdW-DF2": -0.09, "RPBE": 0.07, "ωB97M-V": 0.27}, "agreement": "The slab's 4 methods with dispersion disagree on the sign, and span 0.36 eV. RPBE, without dispersion, has the opposite sign to r²SCAN+rVV10.", "zero_point_term_to_add_eV": {"r²SCAN+rVV10": -0.06}}, {"quantity": "reverse barrier", "definition": "The energy of the saddle less that of the path's end.", "eV": {"r²SCAN+rVV10": 1.21, "HSE06-D3(BJ)": 1.65, "rev-vdW-DF2": 1.14, "RPBE": 1.09, "ωB97M-V": 2.14}, "agreement": "The slab's 4 methods with dispersion span 1.00 eV, or 83% of r²SCAN+rVV10's value.", "zero_point_term_to_add_eV": {"r²SCAN+rVV10": -0.06}}, {"quantity": "largest rise", "definition": "Each method's own largest rise from one state to a later one, between the reactants and the products, among the states that it calculated. In r²SCAN+rVV10 it's from the path's end to the products apart.", "eV": {"r²SCAN+rVV10": 0.06, "HSE06-D3(BJ)": 0.12, "rev-vdW-DF2": 0.05, "RPBE": 0.08, "ωB97M-V": 0.27}, "agreement": "The slab's 4 methods with dispersion span 0.22 eV.", "zero_point_term_to_add_eV": {"r²SCAN+rVV10": -0.07}}, {"quantity": "adsorption energy", "definition": "The energy of the path's start less that of the reactants apart. It's negative where the gas binds, before it reacts. That state is only where the aimed path led, and no other place was searched.", "eV": {"r²SCAN+rVV10": -0.05, "HSE06-D3(BJ)": 0.06, "rev-vdW-DF2": -0.06, "RPBE": 0.08, "ωB97M-V": 0.15}, "agreement": "The slab's 4 methods with dispersion disagree on the sign, and span 0.21 eV. RPBE, without dispersion, has the opposite sign to r²SCAN+rVV10.", "zero_point_term_to_add_eV": {"r²SCAN+rVV10": 0.0}}, {"quantity": "reaction energy"}, {"quantity": "reaction energy to the lowest product found"}, {"quantity": "reaction energy before anything leaves"}, {"quantity": "desorption energy of what leaves", "definition": "The energy of the products apart less that of the path's end. It includes the surface's relaxation afterwards, and no barrier to it was searched for.", "eV": {"r²SCAN+rVV10": 0.06, "HSE06-D3(BJ)": 0.07, "rev-vdW-DF2": 0.05, "RPBE": -0.01, "ωB97M-V": 0.07}, "agreement": "The slab's 4 methods with dispersion agree on the sign, and span 0.02 eV.", "zero_point_term_to_add_eV": {"r²SCAN+rVV10": -0.07}}], "rate_constants": {"about": "log₁₀ of rates in s⁻¹ over one saddle at one site, by harmonic transition-state theory. Each takes its method's energies, and r²SCAN+rVV10's quantum vibrations of the atoms that the zero-point terms cover, with those under 50 cm⁻¹ raised to that. The spread is that of the methods with dispersion. It isn't the whole error, since tunnelling, other paths, anharmonic motion and the other atoms' entropy are left out. None is given where a barrier is too low for the theory, or from a molecule that the method binds by under 3kT. They haven't been checked against measurements, and aren't rates of growth or etching.", "tables": [{"of": "From the gas over the saddle. It's for a free site and an ideal gas at 1 Torr, and holds while adsorbed molecules mostly desorb again. None is given where they would mostly fill the site.", "rates": [{"celsius": 100, "log10_per_second": {"r²SCAN+rVV10": null, "HSE06-D3(BJ)": 4.9, "rev-vdW-DF2": null, "RPBE": 5.5, "ωB97M-V": 2.9}}, {"celsius": 200, "log10_per_second": {"r²SCAN+rVV10": null, "HSE06-D3(BJ)": 5.1, "rev-vdW-DF2": null, "RPBE": 5.5, "ωB97M-V": 3.4}}, {"celsius": 300, "log10_per_second": {"r²SCAN+rVV10": null, "HSE06-D3(BJ)": 5.2, "rev-vdW-DF2": null, "RPBE": 5.6, "ωB97M-V": 3.8}}, {"celsius": 400, "log10_per_second": {"r²SCAN+rVV10": null, "HSE06-D3(BJ)": 5.2, "rev-vdW-DF2": null, "RPBE": 5.6, "ωB97M-V": 4.1}}]}]}, "states": {"about": "All of these are r²SCAN+rVV10's, unless a key names another method. An atom's number is its place in the cell, and a bonded neighbour is any atom within about 1.3 times the sum of the covalent radii, which at a saddle can be a mere contact. Energies count from the surface before the step, with any arriving gas far away. An imaginary wavenumber is from DFT's curvature along a direction that the optimiser's model gave, so its size is a lower limit. Stiff vibrations are the harmonic ones above 1300 cm⁻¹, of the atoms around the reacting bonds alone. Atoms' moments are Hirshfeld's. A slab's gap and edges are those of the whole thin slab at its k-points, surface states and underside included, so they aren't the material's own. Where a molecule has no bound empty level, its LUMO is a state of its box. The dipole is the whole cell's, and is positive where its positive end is on top.", "in_order": [{"state": "the surface before the step", "is": "a minimum", "lengths_Å": {"C115–H121": 1.1}, "bonded_neighbours_Å": {"C115": "H121 1.10, O117 1.44, C116 1.51, C114 1.52", "H121": "C115 1.10"}, "bader_charges_e": {"C115": 0.52, "H121": 0.01}, "gap_eV": {"r²SCAN+rVV10": 4.04, "HSE06-D3(BJ)": 5.24}, "band_edges_from_the_vacuum_eV": {"r²SCAN+rVV10": {"highest_filled": -7.28, "lowest_empty": -3.24}, "HSE06-D3(BJ)": {"highest_filled": -8.05, "lowest_empty": -2.81}}, "dipole_e_Å": 0.4}, {"state": "the arriving gas", "is": "an atom of H", "bonded_neighbours_Å": {"H136": "none"}, "bader_charges_e": {"H136": 0.0}, "moments_muB": {"molecule": 1.0, "H136": 1.0}}, {"state": "the path's start", "is": "a minimum", "energy_eV": -0.05, "lengths_Å": {"H136–H121": 1.51, "C115–H121": 1.12}, "bonded_neighbours_Å": {"C115": "H121 1.12, O117 1.43, C116 1.51, C114 1.52", "H121": "C115 1.12", "H136": "none"}, "bader_charges_e": {"C115": 0.5, "H121": 0.03, "H136": -0.03}, "moments_muB": {"cell": 1.0, "H136": 0.78}, "gap_eV": {"r²SCAN+rVV10": 3.2, "HSE06-D3(BJ)": 4.36}, "dipole_e_Å": 0.32}, {"state": "the saddle", "is": "a saddle", "energy_eV": -0.04, "lengths_Å": {"H136–H121": 1.18, "C115–H121": 1.19}, "angles_deg": {"C115–H121–H136": 179}, "imaginary_wavenumber_per_cm": 588, "bonded_neighbours_Å": {"C115": "H121 1.19, O117 1.41, C116 1.51, C114 1.51", "H121": "C115 1.19", "H136": "none"}, "bader_charges_e": {"C115": 0.5, "H121": 0.06, "H136": -0.06}, "moments_muB": {"cell": 1.0, "H136": 0.61, "C115": 0.19}, "gap_eV": {"r²SCAN+rVV10": 2.22, "HSE06-D3(BJ)": 3.16}, "dipole_e_Å": 0.26}, {"state": "the path's end", "is": "a minimum", "energy_eV": -1.25, "lengths_Å": {"H136–H121": 0.74, "C115–H121": 3.21}, "bonded_neighbours_Å": {"C115": "O117 1.25, C114 1.48, C116 1.48", "H121": "H136 0.74", "H136": "H121 0.74"}, "bader_charges_e": {"C115": 0.91, "H121": 0.03, "H136": -0.03}, "moments_muB": {"cell": 1.0, "V112": 0.88}, "gap_eV": {"r²SCAN+rVV10": 1.59, "HSE06-D3(BJ)": 3.2}, "dipole_e_Å": 0.55}, {"state": "the surface after the step", "is": "a minimum", "bonded_neighbours_Å": {"C115": "O117 1.25, C114 1.48, C116 1.48"}, "bader_charges_e": {"C115": 0.9}, "moments_muB": {"cell": 1.0, "V112": 0.87}, "gap_eV": {"r²SCAN+rVV10": 1.57, "HSE06-D3(BJ)": 3.15}, "band_edges_from_the_vacuum_eV": {"r²SCAN+rVV10": {"highest_filled": -4.38, "lowest_empty": -2.82}, "HSE06-D3(BJ)": {"highest_filled": -5.65, "lowest_empty": -2.5}}, "dipole_e_Å": 0.56}, {"state": "the leaving gas", "is": "a molecule of H₂", "lengths_Å": {"H136–H121": 0.74}, "stiff_vibrations_per_cm": [4434], "bonded_neighbours_Å": {"H121": "H136 0.74", "H136": "H121 0.74"}, "bader_charges_e": {"H121": 0.0, "H136": 0.0}, "homo_lumo_gap_eV": {"r²SCAN+rVV10": 10.91, "HSE06-D3(BJ)": 11.49}}]}, "structures": {"about": "Positions in Å of the reacting groups and the atoms that hold them, with the vacuum along +z. The slab is periodic in its plane, so two bonded atoms may be printed a cell apart. The minima and saddles are r²SCAN+rVV10's.", "the path's start": "C114 -0.21 8.64 15.57; C115 -0.23 9.61 16.74; C116 -1.61 9.81 17.33; O117 0.26 10.89 16.34; H121 0.47 9.24 17.53; H136 1.44 8.80 18.61", "the saddle": "C114 -0.23 8.63 15.57; C115 -0.28 9.62 16.70; C116 -1.65 9.81 17.31; O117 0.24 10.88 16.32; H121 0.44 9.22 17.56; H136 1.14 8.82 18.42", "the path's end": "C114 -0.22 8.77 15.26; C115 -0.68 10.00 15.95; C116 -2.07 10.06 16.47; O117 0.06 10.99 16.11; H121 1.74 8.95 17.79; H136 1.27 8.73 18.32"}, "run_times": ["search for the lowest product with the learned potential PET-MAD and D3(BJ), 2 runs (136 to 147 atoms): 551 to 654 s each on 16 vCPUs (AMD EPYC, Intel Xeon).", "first guesses at the step's saddles with the learned potential PET-MAD and D3(BJ) (147 atoms): 658 s on 16 vCPUs (AMD EPYC).", "relaxations with a learned potential, and not DFT (135 atoms): 53 s on one shared H100.", "checks of the proposed structures with the learned potential PET-MAD and D3(BJ) (147 atoms): 86 s on 8 vCPUs (AMD EPYC).", "r²SCAN+rVV10 relaxation in our DFT code, with the learned potential PET-MAD choosing the steps, 11 runs (112 to 135 atoms): 32 to 305 s each on 16 vCPUs (AMD EPYC, Intel Xeon).", "r²SCAN+rVV10 single point in our DFT code, with a search for lower electronic states, 14 runs (112 to 136 atoms): 43 to 765 s each on 16 vCPUs (AMD EPYC, AMD EPYC 9755, AMD EPYC 9R45, Intel Xeon, Intel Xeon 6975P-C).", "r²SCAN+rVV10 relaxation of a molecule in our DFT code, with the learned potential PET-MAD choosing the steps (35 atoms): 56 s on 16 vCPUs (Intel Xeon).", "r²SCAN+rVV10 single point of a molecule in our DFT code, with a search for lower electronic states (35 atoms): 51 s on 16 vCPUs (AMD EPYC).", "r²SCAN+rVV10 relaxation of a molecule in our DFT code, with the learned potential PET-MAD choosing the steps, 2 runs (1 to 2 atoms): 23 to 27 s each on 8 vCPUs (AMD EPYC).", "r²SCAN+rVV10 single point of a molecule in our DFT code, with a search for lower electronic states, 2 runs (1 to 2 atoms): 20 to 27 s each on 8 vCPUs (AMD EPYC, AMD EPYC 9755).", "r²SCAN+rVV10 search for saddles and their ends in our DFT code, with the learned potential PET-MAD choosing the steps (136 atoms): 2,571 s on 16 vCPUs (Intel Xeon).", "rev-vdW-DF2 single point in our DFT code, with a search for lower electronic states, 2 runs (134 to 135 atoms): 57 to 117 s each on 16 vCPUs (AMD EPYC, Intel Xeon).", "RPBE single point in our DFT code, with a search for lower electronic states, 2 runs (134 to 135 atoms): 65 to 118 s each on 16 vCPUs (AMD EPYC, Intel Xeon).", "HSE06-D3(BJ) single point in our DFT code, with a search for lower electronic states, 2 runs (134 to 135 atoms): 16 to 17 s each on one H100.", "ωB97M-V single point in our DFT code, with a search for lower electronic states, 2 runs (134 to 135 atoms): 43 to 44 s each on one H100.", "rev-vdW-DF2 single point of a molecule in our DFT code, with a search for lower electronic states, 2 runs (1 to 2 atoms): 17 to 32 s each on 8 vCPUs (AMD EPYC, AMD EPYC 9755).", "RPBE single point of a molecule in our DFT code, with a search for lower electronic states, 2 runs (1 to 2 atoms): 7 to 10 s each on 8 vCPUs (AMD EPYC, Intel Xeon).", "HSE06-D3(BJ) single point of a molecule in our DFT code, with a search for lower electronic states, 2 runs (1 to 2 atoms): 9 to 11 s each on 8 vCPUs (AMD EPYC, AMD EPYC 9755).", "ωB97M-V single point of a molecule in our DFT code, with a search for lower electronic states, 2 runs (1 to 2 atoms): 31 to 80 s each on 8 vCPUs (AMD EPYC, AMD EPYC 9755).", "rev-vdW-DF2 single points on 4 structures in our DFT code, with a search for lower electronic states (136 atoms): 1,637 s on 16 vCPUs (Intel Xeon).", "RPBE single points on 4 structures in our DFT code, with a search for lower electronic states (136 atoms): 258 s on 16 vCPUs (AMD EPYC).", "HSE06-D3(BJ) single points on 4 structures in our DFT code, with a search for lower electronic states (136 atoms): 79 s on one H100.", "ωB97M-V single points on 4 structures in our DFT code, with a search for lower electronic states (136 atoms): 230 s on one H100.", "r²SCAN+rVV10 force constants by finite differences in our DFT code, 5 runs (134 to 136 atoms): 1,637 to 2,648 s each on 16 vCPUs (AMD EPYC 9755, Intel Xeon).", "r²SCAN+rVV10 force constants by finite differences in our DFT code, 2 runs (1 to 2 atoms): 34 to 38 s each on 8 vCPUs (AMD EPYC, AMD EPYC 9755)."]}